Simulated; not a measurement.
{"series": "Two layers of InSe, parallel", "what_changes": "the vertical pressure", "about": "These values are gathered from the members' own records, and the series may have further members that aren't given here. A pair of members is compared in the methods that have both. The methods disagree on it if two put it in opposite orders, each by more than any stated margin, and it's otherwise too close to tell if one is within that margin. Signs are counted likewise. A percentage is null where the mean size is within the margin. Agreement between methods doesn't show that they're right.", "quantities": [{"quantity": "the size of the change in the potential's step between the two hollow stackings, in mV", "methods_and_checks": ["Plane-wave PAW DFT in VASP, for free-standing layers with static nuclei, each in its method's own structure. Any values in HSE06 or the RPA are instead single points on the r²SCAN+rVV10 structures. Each layer's type of structure is assumed, and it may never have been made in that form. r²SCAN+rVV10's steps are 10% off measured ones in bilayers and 20% in thicker stacks, for BN and dichalcogenides. It puts MoS₂'s above those of WS₂, MoSe₂ and WSe₂, where the one study of all four puts it lowest. Barriers, binding energies and gaps weren't checked against measurements, and the one wall's width that was is 51% too large. "], "members": [{"member": "0 GPa", "r²SCAN+rVV10": 2.3, "LDA": 28.2}, {"member": "0.5 GPa", "r²SCAN+rVV10": 4.9, "LDA": 33.0, "HSE06-D3(BJ)": 1.3}, {"member": "1 GPa", "r²SCAN+rVV10": 7.0, "LDA": 37.1, "HSE06-D3(BJ)": 2.8}, {"member": "2 GPa", "r²SCAN+rVV10": 10.6, "LDA": 42.4, "HSE06-D3(BJ)": 4.5}, {"member": "4 GPa", "r²SCAN+rVV10": 11.7, "LDA": 46.8, "HSE06-D3(BJ)": 3.1}, {"member": "8 GPa", "note": "Its HSE06 values are at 380 eV and 9×9 k-points, which is finer than in most cases.", "r²SCAN+rVV10": 0.9, "LDA": 44.6, "HSE06-D3(BJ)": 8.7}]}, {"quantity": "the barrier to sliding out of the lower hollow, in meV per cell"}, {"quantity": "the spacing in the lower hollow, in Å", "methods_and_checks": ["Plane-wave PAW DFT in VASP, for free-standing layers with static nuclei, each in its method's own structure. Any values in HSE06 or the RPA are instead single points on the r²SCAN+rVV10 structures. Each layer's type of structure is assumed, and it may never have been made in that form. r²SCAN+rVV10's steps are 10% off measured ones in bilayers and 20% in thicker stacks, for BN and dichalcogenides. It puts MoS₂'s above those of WS₂, MoSe₂ and WSe₂, where the one study of all four puts it lowest. Barriers, binding energies and gaps weren't checked against measurements, and the one wall's width that was is 51% too large. "], "members": [{"member": "0 GPa", "r²SCAN+rVV10": 3.121, "LDA": 2.875}, {"member": "0.5 GPa", "r²SCAN+rVV10": 3.026, "LDA": 2.79}, {"member": "1 GPa", "r²SCAN+rVV10": 2.947, "LDA": 2.723}, {"member": "2 GPa", "r²SCAN+rVV10": 2.825, "LDA": 2.624}, {"member": "4 GPa", "r²SCAN+rVV10": 2.656, "LDA": 2.479}, {"member": "8 GPa", "note": "Its HSE06 values are at 380 eV and 9×9 k-points, which is finer than in most cases.", "r²SCAN+rVV10": 2.441, "LDA": 2.296}], "agreement": {"margin": 0.005, "all methods": {"on_each_member's_sign": {"agree": 6, "disagree": 0}, "on_each_pair's_order": {"agree": 15, "disagree": 0}}, "LDA against r²SCAN+rVV10": {"on_each_member's_sign": {"agree": 6, "disagree": 0}, "on_each_pair's_order": {"agree": 15, "disagree": 0}, "mean_difference": -0.205, "mean_absolute_difference_as_percent_of_the_mean_size": 7.2, "mean_absolute_difference_in_changes_between_members_as_percent_of_their_mean_size": 15.2}}}, {"quantity": "the gap in the hollow that is lower in r²SCAN+rVV10, in eV", "methods_and_checks": ["Plane-wave PAW DFT in VASP, for free-standing layers with static nuclei, each in its method's own structure. Any values in HSE06 or the RPA are instead single points on the r²SCAN+rVV10 structures. Each layer's type of structure is assumed, and it may never have been made in that form. r²SCAN+rVV10's steps are 10% off measured ones in bilayers and 20% in thicker stacks, for BN and dichalcogenides. It puts MoS₂'s above those of WS₂, MoSe₂ and WSe₂, where the one study of all four puts it lowest. Barriers, binding energies and gaps weren't checked against measurements, and the one wall's width that was is 51% too large. "], "members": [{"member": "0 GPa", "r²SCAN+rVV10": 1.527, "LDA": 1.067, "HSE06": 1.869}, {"member": "0.5 GPa", "r²SCAN+rVV10": 1.488, "LDA": 1.033, "HSE06": 1.828}, {"member": "1 GPa", "r²SCAN+rVV10": 1.454, "LDA": 1.004, "HSE06": 1.791}, {"member": "2 GPa", "r²SCAN+rVV10": 1.4, "LDA": 0.96, "HSE06": 1.733}, {"member": "4 GPa", "r²SCAN+rVV10": 1.318, "LDA": 0.895, "HSE06": 1.646}, {"member": "8 GPa", "note": "Its HSE06 values are at 380 eV and 9×9 k-points, which is finer than in most cases.", "r²SCAN+rVV10": 1.209, "LDA": 0.817, "HSE06": 1.532}], "agreement": {"margin": 0.02, "all methods": {"on_each_member's_sign": {"agree": 6, "disagree": 0}, "on_each_pair's_order": {"agree": 15, "disagree": 0}}, "LDA against r²SCAN+rVV10": {"on_each_member's_sign": {"agree": 6, "disagree": 0}, "on_each_pair's_order": {"agree": 15, "disagree": 0}, "mean_difference": -0.437, "mean_absolute_difference_as_percent_of_the_mean_size": 31.2, "mean_absolute_difference_in_changes_between_members_as_percent_of_their_mean_size": 20.7}, "HSE06 against r²SCAN+rVV10": {"on_each_member's_sign": {"agree": 6, "disagree": 0}, "on_each_pair's_order": {"agree": 15, "disagree": 0}, "mean_difference": 0.334, "mean_absolute_difference_as_percent_of_the_mean_size": 23.9, "mean_absolute_difference_in_changes_between_members_as_percent_of_their_mean_size": 6.3}}}, {"quantity": "a lone shear wall's width in the continuum model, in nm", "methods_and_checks": ["Plane-wave PAW DFT in VASP, for free-standing layers with static nuclei, each in its method's own structure. Any values in HSE06 or the RPA are instead single points on the r²SCAN+rVV10 structures. Each layer's type of structure is assumed, and it may never have been made in that form. r²SCAN+rVV10's steps are 10% off measured ones in bilayers and 20% in thicker stacks, for BN and dichalcogenides. It puts MoS₂'s above those of WS₂, MoSe₂ and WSe₂, where the one study of all four puts it lowest. Barriers, binding energies and gaps weren't checked against measurements, and the one wall's width that was is 51% too large. "], "members": [{"member": "0 GPa", "r²SCAN+rVV10": 3.61, "LDA": 3.26}, {"member": "0.5 GPa", "r²SCAN+rVV10": 3.15, "LDA": 2.86}, {"member": "1 GPa", "r²SCAN+rVV10": 2.84, "LDA": 2.58}, {"member": "2 GPa", "r²SCAN+rVV10": 2.43, "LDA": 2.21}, {"member": "4 GPa", "r²SCAN+rVV10": 1.96, "LDA": 1.8}, {"member": "8 GPa", "note": "Its HSE06 values are at 380 eV and 9×9 k-points, which is finer than in most cases.", "r²SCAN+rVV10": 1.5, "LDA": 1.39}]}]}